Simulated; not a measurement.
{"material": "amorphous Hf₅₂Y₄₈ oxynitride with 43% N", "family": "amorphous high-κ oxides", "design": {"base": "Hf", "second": "Y", "second_percent": 48, "third": null, "third_percent": 0, "fourth": null, "fourth_percent": 0, "nitrogen": 43}, "nominal_atomic_percent": {"Hf": 21.24, "N": 25.44, "O": 33.72, "Y": 19.6}, "method": "One cell of this glass, which learned potentials quenched from the melt and DFT then relaxed. One cell's values scatter about the glass's. Springs kept the hot anions from pairing. So fast a quench leaves more disorder than a real glass has, and the composition may really crystallise or unmix. VASP then calculated the cells in r²SCAN+rVV10 at one k-point, without spin. A cell counts as relaxed if no force is over 0.15 eV/Å. A learned potential proposes how the ions follow a strain or a field, and directions in which it slides are pinned. That can leave one cell's modulus a fifth too high. The moduli are Voigt's averages, an upper bound. Neighbours are counted within 1.32 times the cation's usual distance to its three nearest anions, and their means are over the cations. The mean bond length averages each kind of bond's median. The formation energy is from the elements' crystals and molecules, whose runs had their own cutoff and k-meshes, with no correction. The electrons' responses are plain r²SCAN's. The spectrum is of independent electrons on a finer mesh, with the empty bands raised by HSE06's shift. Tauc's line is fitted where α is 30,000 to 200,000 per cm, and no gap is given where it ends well below the cells' lowest transitions. The index is at 633 nm, from ε∞ in a finite field, with that spectrum's dispersion.", "check_against_measurements": {"summary": "Against measurements on dense films and bulk glasses of oxides and oxynitrides, this method's mean error, and its root-mean-square error in a change, were: density 1% low and 5% (45 cases); Young's modulus 18% low and 21% (29 cases); index 1% high and 3% (34 cases); dielectric constant κ 3% low and 37% (76 cases); Tauc gap 13% low and 23% (31 cases, and 1 with no value). Over amorphous materials of all sorts, they were 1% high and 2% for 50 bond lengths, and 1% high and 13% for 53 coordination numbers. No formation energy or thermal conductivity was compared.", "properties": {"density": {"bar": "met", "least_change_taken_as_resolved": "12%"}, "Young's modulus": {"bar": "missed, with an error in a change of 21% (23% among films), against a bar of 11% and 64% for predicting no change", "least_change_taken_as_resolved": "26%"}, "refractive index": {"bar": "missed, with an error in a change of 4.1% among films, against a bar of 3.5% and 19% for predicting no change", "least_change_taken_as_resolved": "7%"}, "dielectric constant κ": {"bar": "missed, with an error in a change of 37% (45% among films), against a bar of 15% and 90% for predicting no change", "least_change_taken_as_resolved": "57%"}, "Tauc gap": {"bar": "missed, with an error in a change of 23%, against a bar of 9% and 39% for predicting no change", "least_change_taken_as_resolved": "26%"}, "mean bond length": {"bar": "missed, with an error in a change of 2.7% among films, against a bar of 2% and 22% for predicting no change", "least_change_taken_as_resolved": "4%"}, "mean coordination number": {"bar": "missed, with an error in a change of 13% (15% among films), against a bar of 10% and 69% for predicting no change", "least_change_taken_as_resolved": "17%"}}}, "atoms_in_the_cell": {"Hf": 21, "N": 25, "O": 33, "Y": 19}, "density_g_per_cm3": 7.78, "youngs_modulus_gpa": 141.929, "mean_coordination": 5.825, "mean_bond_length_angstrom": 2.228, "formation_energy_ev_per_atom": -2.887, "static_dielectric_constant": 26.104, "refractive_index": 2.364, "tauc_gap_ev": 3.437, "bulk_modulus_gpa": 120.675, "shear_modulus_gpa": 54.421, "electronic_dielectric_constant": 5.262, "hse06_gap_between_levels_at_gamma_ev": 3.386, "failures": [], "structure_from_the_learned_potential": {"cubic_cell_side_angstrom": 11.045, "positions_angstrom": {"Hf": [[7.093, 3.916, 9.367], [4.435, 2.943, 3.495], [8.3, 3.896, 4.383], [5.112, 8.373, 5.366], [3.304, 8.373, 10.401], [4.63, 3.403, 0.373], [7.261, 0.715, 4.468], [10.176, 4.834, 1.805], [2.091, 0.482, 2.104], [1.644, 2.926, 0.003], [1.686, 2.698, 7.807], [1.064, 5.619, 9.802], [9.109, 9.71, 11.037], [5.709, 5.852, 3.383], [7.158, 0.811, 9.115], [7.348, 3.453, 1.562], [1.017, 10.947, 9.825], [9.839, 2.064, 10.101], [3.432, 0.173, 5.321], [6.793, 6.052, 6.606], [8.659, 9.203, 6.364]], "N": [[5.036, 7.468, 9.995], [2.848, 1.386, 3.728], [5.58, 2.271, 1.88], [6.28, 4.642, 0.011], [5.966, 4.547, 7.859], [4.065, 7.0, 4.039], [9.589, 9.478, 1.901], [10.72, 6.174, 0.111], [2.538, 7.421, 0.927], [0.368, 3.558, 9.459], [4.533, 4.658, 2.16], [10.893, 0.823, 8.652], [10.216, 4.231, 3.858], [4.865, 6.984, 6.922], [0.204, 2.792, 6.437], [7.986, 2.235, 3.198], [5.616, 4.324, 4.798], [7.731, 7.673, 7.428], [5.756, 2.116, 10.049], [8.507, 2.475, 8.638], [9.265, 3.182, 0.773], [2.862, 4.51, 10.654], [7.828, 5.151, 2.61], [8.455, 0.558, 10.902], [9.175, 10.957, 5.031]], "O": [[2.356, 7.123, 9.035], [2.393, 1.535, 9.489], [2.526, 9.816, 9.032], [0.532, 1.009, 0.45], [4.368, 9.776, 6.856], [5.3, 1.397, 4.792], [8.699, 5.24, 5.997], [2.739, 4.403, 7.559], [5.773, 10.404, 9.827], [6.863, 9.627, 5.187], [6.733, 7.094, 4.776], [3.282, 1.62, 6.874], [8.451, 5.379, 9.05], [3.668, 10.225, 0.872], [6.067, 7.785, 2.126], [4.285, 9.84, 4.147], [10.449, 8.718, 7.292], [0.941, 3.775, 1.735], [0.278, 0.906, 3.107], [7.084, 10.754, 2.623], [3.101, 1.937, 0.985], [7.801, 2.366, 5.833], [10.941, 9.233, 10.328], [9.559, 8.216, 4.658], [5.956, 0.889, 7.523], [0.007, 6.053, 8.116], [7.947, 8.264, 10.337], [1.672, 10.215, 5.698], [1.612, 9.603, 2.631], [2.613, 4.164, 4.115], [0.315, 6.448, 2.833], [8.235, 10.514, 7.887], [1.464, 6.917, 5.746]], "Y": [[10.596, 6.3, 4.891], [9.58, 1.208, 6.838], [4.125, 0.417, 8.615], [4.223, 5.658, 8.822], [3.722, 8.587, 2.492], [9.873, 4.29, 7.687], [0.003, 9.965, 4.211], [9.37, 0.966, 2.081], [0.389, 8.006, 1.324], [5.698, 0.296, 0.92], [2.476, 5.441, 2.123], [0.87, 2.805, 4.238], [7.807, 8.74, 3.256], [1.567, 8.495, 7.224], [6.654, 6.798, 0.3], [5.636, 2.765, 6.543], [3.226, 5.63, 5.644], [9.455, 7.333, 8.903], [6.029, 8.704, 8.417]]}}, "structure_relaxed_by_dft": {"cubic_cell_side_angstrom": 11.047, "positions_angstrom": {"Hf": [[7.088, 3.903, 9.348], [4.45, 2.892, 3.46], [8.257, 3.888, 4.418], [5.102, 8.389, 5.342], [3.312, 8.394, 10.408], [4.632, 3.339, 0.306], [7.239, 0.703, 4.551], [10.189, 4.851, 1.845], [2.062, 0.493, 2.109], [1.609, 2.946, 0.028], [1.698, 2.725, 7.824], [1.068, 5.628, 9.783], [9.147, 9.737, 11.02], [5.734, 5.848, 3.357], [7.168, 0.785, 9.073], [7.347, 3.476, 1.575], [1.04, 10.96, 9.849], [9.821, 2.065, 10.142], [3.443, 0.171, 5.342], [6.772, 6.038, 6.562], [8.672, 9.182, 6.365]], "N": [[5.044, 7.487, 9.992], [2.854, 1.382, 3.725], [5.558, 2.201, 1.8], [6.282, 4.607, 11.042], [5.972, 4.587, 7.852], [4.065, 7.001, 4.013], [9.594, 9.504, 1.895], [10.746, 6.166, 0.102], [2.55, 7.421, 0.927], [0.363, 3.555, 9.458], [4.583, 4.618, 2.164], [10.843, 0.778, 8.709], [10.196, 4.23, 3.881], [4.847, 7.002, 6.906], [0.219, 2.798, 6.447], [7.899, 2.239, 3.222], [5.739, 4.351, 4.826], [7.714, 7.667, 7.421], [5.663, 2.146, 9.866], [8.504, 2.452, 8.647], [9.251, 3.196, 0.796], [2.85, 4.517, 10.678], [7.84, 5.182, 2.596], [8.381, 0.569, 10.941], [9.181, 10.959, 5.051]], "O": [[2.354, 7.146, 9.032], [2.374, 1.562, 9.505], [2.554, 9.842, 9.033], [0.492, 1.02, 0.456], [4.327, 9.794, 6.825], [5.276, 1.428, 4.805], [8.696, 5.253, 6.007], [2.756, 4.414, 7.567], [5.785, 10.416, 9.806], [6.859, 9.638, 5.22], [6.723, 7.132, 4.755], [3.303, 1.639, 6.89], [8.461, 5.359, 9.058], [3.683, 10.193, 0.82], [6.078, 7.787, 2.106], [4.297, 9.862, 4.129], [10.46, 8.701, 7.27], [0.932, 3.781, 1.772], [0.271, 0.912, 3.125], [7.093, 10.759, 2.689], [3.061, 1.951, 1.01], [7.81, 2.361, 5.85], [10.995, 9.234, 10.363], [9.55, 8.208, 4.654], [5.998, 0.828, 7.438], [11.045, 6.035, 8.095], [7.993, 8.265, 10.373], [1.666, 10.244, 5.697], [1.615, 9.61, 2.631], [2.666, 4.147, 4.121], [0.296, 6.451, 2.848], [8.244, 10.475, 7.914], [1.477, 6.947, 5.738]], "Y": [[10.6, 6.303, 4.928], [9.619, 1.193, 6.852], [4.145, 0.469, 8.647], [4.223, 5.67, 8.827], [3.715, 8.598, 2.484], [9.861, 4.281, 7.686], [0.012, 9.949, 4.216], [9.329, 0.96, 2.134], [0.394, 7.998, 1.324], [5.774, 0.212, 0.936], [2.527, 5.436, 2.101], [0.883, 2.828, 4.223], [7.804, 8.733, 3.256], [1.599, 8.518, 7.228], [6.671, 6.782, 0.286], [5.585, 2.766, 6.587], [3.216, 5.65, 5.638], [9.45, 7.316, 8.903], [6.016, 8.724, 8.377]]}}, "run_times": ["melt and quench on the learned potential PET-MAD-S 1.6 (with VASP's single points, to correct its pressure), 6 runs (98 to 100 atoms): 4,093 to 9,569 s each on 4 vCPUs (AMD EPYC, Intel Xeon).", "r²SCAN+rVV10 relaxation in VASP, 6 runs (98 to 100 atoms): 300 to 795 s each on 16 vCPUs (AMD EPYC, Intel Xeon).", "r²SCAN response to a field in VASP, 4 runs (98 atoms): 2,022 to 2,472 s each on 16 vCPUs (AMD EPYC).", "r²SCAN+rVV10 force constants in VASP, 4 runs (98 atoms): 550 to 705 s each on 16 vCPUs (AMD EPYC).", "r²SCAN+rVV10 elastic constants in VASP, 6 runs (98 to 100 atoms): 993 to 1,551 s each on 16 vCPUs (AMD EPYC).", "HSE06 levels in VASP, 4 runs (98 atoms): 280 to 391 s each on 16 vCPUs (AMD EPYC, Intel Xeon).", "r²SCAN optical spectrum in VASP, 4 runs (98 atoms): 837 to 1,169 s each on 16 vCPUs (AMD EPYC)."]}